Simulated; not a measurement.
{"formula": "SiTe", "space_group": "Cm", "property": "lattice thermal conductivity", "of": {"temperature_K": 300}, "method": {"name": "harmonic phonons by finite displacements in r²SCAN+rVV10", "program": "Our DFT code for the forces and phonopy 4.13 for the interpolation, with our own scripts for the force constants and sums", "known_error": "In our tests of r²SCAN, 11 of 136 crystals with a measured structure had an imaginary mode, and in 7 crystals whose lowest mode was at 20i to 73i cm⁻¹, VASP's lay within 9 cm⁻¹ of it."}, "notes": ["Wavevectors q are in the reciprocal axes of the conventional cell.", "The values leave out spin–orbit coupling.", "The remaining notes are on the crystal's structure and ground state.", "Without spin–orbit coupling, a narrow gap in r²SCAN+rVV10 of a compound of Sb, Te, Hg or Tl can be too wide as well as too narrow."], "caution": "Some of these results are doubtful; see the notes after them.", "structure": {"cell": {"a": 4.872, "b": 13.994, "c": 4.088, "beta": 118.09}, "sites": [["Si", "2a", 0, 0, 0], ["Si", "2a", 0.2804, 0, 0.6528], ["Te", "4b", 0.1362, 0.3577, 0.7643]], "relaxed_in": "r²SCAN+rVV10", "starting_structure": "a calculated one from the Alexandria database"}, "values": {"conductivity_W_per_m_K": null}, "ground_state": {"method": "r²SCAN+rVV10", "program": "our DFT code", "energy_above_hull_meV_per_atom": 113, "magnetic_order": "none"}, "notes_on_the_results": {"notes": ["No conductivity was calculated, since the Boltzmann equation needs every phonon to be real.", "There are imaginary modes at 2 of the 6 wavevectors that were calculated. The lowest calculated mode is 36i cm⁻¹ at q = (1/2, 1/2, 0). It has 89% of its kinetic energy on Si and 11% on Te, and moves the atoms mostly along c. Si moves furthest. So the crystal would distort at 0 K, unless zero-point motion prevents it. Heat can make such a structure stable, which harmonic phonons can't show.", "The remaining notes are on the crystal's structure and ground state.", "Another structure of this formula, one from Alexandria in space group Cmc2_1, lies 55 meV per atom below the crystal."]}, "run_times": {"this_property": ["Our DFT code, r²SCAN+rVV10 single point (4 atoms, 480 k-points): 39 s on 4 vCPUs (Intel Xeon).", "Our DFT code, r²SCAN+rVV10 single point, 59 runs: from 8 s (4 atoms, 480 k-points) to 32 s (8 atoms, 240 k-points) on 16 vCPUs, summing to 18 min.", "Our DFT code, r²SCAN DFPT permittivity and Born charges with their ground state (4 atoms, 189 k-points, 750-point k-mesh for the density and further k-points of its own for the field's response): 90 s on 16 vCPUs (Intel Xeon).", "phonopy, phonon spectrum and thermal properties from given force constants (4 atoms): 2 s on 4 vCPUs (AMD EPYC).", "phonopy, phonon density of states from given force constants (4 atoms): 2 s on 4 vCPUs (AMD EPYC).", "Together these used 5.2 vCPU-hours."]}}